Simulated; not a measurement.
{"formula": "C10H12N2O2S", "space_group": "P-1", "property": "spin–orbit splittings at the band edges", "method": {"name": "r²SCAN with spin–orbit coupling", "program": "dft", "known_error": "In our tests on 11 semiconductors with no atom heavier than tellurium, r²SCAN's split-off energies were typically 5% under the measured ones (in Carrier and Wei, arXiv:cond-mat/0403409), while its gaps are usually too narrow, and its spin splittings have had only one test against measurement (Sakano et al., arXiv:1205.3005)."}, "notes": ["The bands, and so the gap, were made self-consistent with spin–orbit coupling, with no atom moved.", "The crystal has an inversion, which with time reversal keeps every level twofold, so no band's spins are split.", "Coordinates of k are in the reciprocal axes of the conventional cell.", "The remaining notes are on the crystal's structure and ground state.", "In a crystal of molecules, the gap in r²SCAN+rVV10 was typically 35 to 45% narrower than by G₀W₀ in our tests."], "structure": {"cell": {"a": 5.62, "b": 10.112, "c": 10.141, "alpha": 109.39, "beta": 95.83, "gamma": 100.39}, "sites": [["C", "2i", 0.0195, 0.1983, 0.4748], ["C", "2i", 0.0619, 0.9467, 0.7749], ["C", "2i", 0.1216, 0.8458, 0.6596], ["C", "2i", 0.1154, 0.7578, 0.0765], ["C", "2i", 0.1421, 0.9981, 0.2456], ["C", "2i", 0.2225, 0.1418, 0.4943], ["C", "2i", 0.2846, 0.0418, 0.3794], ["C", "2i", 0.2935, 0.5073, 0.3432], ["C", "2i", 0.3433, 0.365, 0.2584], ["C", "2i", 0.403, 0.7186, 0.9063], ["H", "2i", 0.029, 0.7253, 0.4344], ["H", "2i", 0.1714, 0.9833, 0.8799], ["H", "2i", 0.1537, 0.5641, 0.9409], ["H", "2i", 0.1393, 0.488, 0.3971], ["H", "2i", 0.189, 0.2978, 0.175], ["H", "2i", 0.2808, 0.8025, 0.675], ["H", "2i", 0.245, 0.5649, 0.2742], ["H", "2i", 0.3285, 0.1748, 0.6], ["H", "2i", 0.3578, 0.9356, 0.086], ["H", "2i", 0.3876, 0.3036, 0.3242], ["H", "2i", 0.4426, -0.0032, 0.3916], ["H", "2i", 0.4532, 0.5749, 0.4229], ["O", "2i", 0.4476, 0.6047, 0.8086], ["O", "2i", 0.4915, 0.1567, 0.0676], ["N", "2i", 0.2144, 0.8989, 0.1285], ["N", "2i", 0.2156, 0.6738, 0.9698], ["S", "2i", 0.1225, 0.3221, 0.8679]], "relaxed_in": "r²SCAN+rVV10", "starting_structure": "a measured one from the Crystallography Open Database"}, "values": {"r²SCAN_gap_without_the_coupling_eV": 3.5, "r²SCAN_gap_with_the_coupling_eV": 3.5, "valence_top_at": "Γ", "conduction_bottom_at": "zone-boundary point k = (0.5, 0, 0)", "valence_spin_splitting_meV": 0, "valence_spin_splitting_coefficient_α_eV_Å": 0, "conduction_spin_splitting_meV": 0, "conduction_spin_splitting_coefficient_α_eV_Å": 0}, "ground_state": {"method": "r²SCAN+rVV10", "program": "dft", "energy_above_hull_meV_per_atom": 174, "magnetic_order": "none"}, "notes_on_the_results": {"notes": ["Without the coupling, neither edge is a threefold level that lies clear of the other bands, so no split-off energy is given.", "The remaining notes are on the crystal's structure and ground state.", "Its volume ends 8% smaller than in the measured structure from which it began. The calculation leaves out thermal and zero-point expansion."]}, "run_times": {"this_property": ["r²SCAN single point, 2 runs (54 atoms): 9 s (20 k-points) and 15 s (96 k-points) on 16 vCPUs (AMD EPYC).", "r²SCAN single point with band energies, 3 runs (54 atoms, 20 k-points): from 10 s (bands at 15 k-points) to 18 s (bands at 80 k-points) on 16 vCPUs (AMD EPYC), summing to 44 s.", "r²SCAN+SOC single point with band energies (54 atoms, 20 k-points, with a search for the band edges over many further k-points): 21 s on 16 vCPUs (AMD EPYC).", "Together these used 24 vCPU-minutes."]}}